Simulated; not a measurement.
{"property": "adsorption energy", "adsorbate": "APTES", "adsorbate_name": "(3-aminopropyl)triethoxysilane", "adsorbate_formula": "C9H23NO3Si", "surface": "dried amorphous SiO₂, with strained, exposed Si and 1.4 free OH per nm²", "series": ["Adsorption of APTES on amorphous SiO₂, changing how the surface is ended"], "definition": "The energy of the slab with one adsorbate, less those of the relaxed clean slab and the free adsorbate, so that a negative one means binding. It has no zero-point, thermal or spin–orbit term.", "method": "Plane-wave PAW DFT, with a dipole correction and Gaussian smearing of 0.01 eV, extrapolated to none. r²SCAN+rVV10 relaxed the slabs at a cutoff of 570 eV with the Γ point. rev-vdW-DF2, RPBE-D3, HSE06-D3 and ωB97M-V are self-consistent single points on those structures, at 510 eV (570 for ωB97M-V). D3 is the dftd3 library's, with zero damping for RPBE and Becke–Johnson damping for HSE06. The free adsorbate is in a box, at Γ, relaxed from a conformer that the learned potential OrbMol chose. The DFT code's cutoffs are the middle of a smooth edge, and its single points have its search for lower electronic states. The slab's runs have no spin, and that with the adsorbate was tested for a magnetic state.", "slab": "The slab was cut from a glass that the learned potential PET-MAD-S 1.6 quenched from the melt, and that r²SCAN+rVV10 relaxed to zero stress. Its lower part is held, and the cut bonds there are capped with H or OH. That potential chose which silanols to condense, and annealed the top, and r²SCAN+rVV10 then chose among several forms. Its cell has 58 O, 29 Si and 8 H, and one adsorbate on one side, which is 0.69 per nm².", "search": "The learned potential PET-MAD with D3 and another learned potential proposed poses from 240 starts and 48 further moves. DFT took a few steps in 10 trials, and went on to relax 4. The search was for the whole molecule, and didn't look for its reactions, whose products may lie much lower. Starts were put in contact, so a barrier may lie between the gas and a structure here.", "known_errors": "Against 14 measured energies of small molecules on hydroxylated silica, r²SCAN+rVV10 failed our check. It missed them by 0.51 eV on average (95% of their mean), mostly binding too strongly, and changes between like cases by 0.30 eV (326%). The other methods' errors in the energies were 83% in rev-vdW-DF2, 78% in RPBE-D3, 101% in HSE06-D3 and 93% in ωB97M-V. All but one of those cases set a powder against the best site of a small patch of glass, which has deep hollows and strained Si. They leave out additions across a Si–O bond, by a rule made after the first results. On quartz, the one crystal, r²SCAN+rVV10's error was 5%. None of those adsorbates had Si. In 76 adsorptions of molecules on silicon and, less often, its oxide and nitride, mostly weak ones, the mean differences from our values corrected to CCSD(T) were 8% (0.05 eV) for r²SCAN+rVV10, 10% for rev-vdW-DF2, 12% for ωB97M-V, 15% for RPBE-D3 and 17% for HSE06-D3. In 70 random cases, two searches that were at least as thorough as this one differed by over 0.05 eV in five (by up to 1.2 eV, or about 50%), and in a sixth only one of them found a minimum with the molecule whole. So a lower structure is missed in a few per cent or more. In 25 cases, 1.3 to 2 times the area moved the energy by 0.02 eV on average (1%), and 0.19 at most. In 27 cases on nine crystalline faces, a slab half as thick again moved it by 0.01 eV on average (1%) and 0.08 at most, but on rutile TiO₂(110) the thickness moved it by up to 0.3 eV (12%). ", "notes": ["This is one patch of 1.5 nm² of one glass, whose sites differ from each other and from other patches'. It has strained small rings, and hollows about 5 Å deep. Its two silanols are a vicinal pair, with no hydrogen bond. One top Si is strongly flattened, and may be unusually reactive.", "The energies here count from a higher, metastable form.", "Relaxed again without the slab, the molecule ended 0.02 eV below its first form in r²SCAN+rVV10, and the energies count from that lower one, which needn't be the lower in the other functionals."], "in_r²SCAN+rVV10": {"geometry": {"about": "A bond here is a distance within 0.4 Å of the sum of two covalent radii, or 0.3 Å with H.", "binding": "Its N is bonded to 1 Si of the surface. It accepts 1 hydrogen bond.", "bonds_to_the_surface": {"adsorbate N (which had bonds to 1 C and 2 H) to surface Si (which had bonds to 4 O)": {"ang": [1.89], "bond_index_ICOBI": [0.54]}}, "hydrogen_bonds_ang": [{"surface O–H···O": 1.79}], "height_of_its_lowest_C_over_the_outermost_O_ang": -0.07, "its_most_changed_bonds_free_and_adsorbed_ang": {"C–N": [[1.465, 1.494]], "C–O": [[1.425, 1.451], [1.426, 1.435], [1.425, 1.429]], "N–H": [[1.015, 1.03], [1.012, 1.019]]}, "angles_free_and_adsorbed_deg": {"at its bonded N": [[105.8, 108.8, 109.7], [102.5, 107.5, 107.8]]}, "largest_move_in_the_slab_but_for_H_ang": {"O": 0.44}, "shortest_distance_to_its_periodic_images_ang": 5.31}, "parts_of_the_energy_eV": {"straining_the_slab": 1.25, "straining_the_adsorbate": 0.28, "between_its_periodic_images_without_the_slab": -0.01, "joining_the_two_in_those_shapes": -4.18}, "rVV10's_term_within_the_whole_eV": -0.71, "bader_charges_e": {"net_on_the_adsorbate's_atoms": 0.1, "at_its_closest_bonds_before_and_after": {"adsorbate N (which had bonds to 1 C and 2 H)": [-1.05, -1.29], "surface Si (which had bonds to 4 O)": [3.31, 3.31]}}, "dipole_of_the_free_adsorbate_debye": 2.68, "shift_of_the_vacuum_level_on_adsorption_eV": -1.24, "other_relaxed_structures": [{"binding": "Its N is bonded to 1 Si of the surface.", "closest_bonds": ["adsorbate N (which had bonds to 1 C and 2 H) to surface Si (which had bonds to 4 O), 1.87 Å"], "energy_from_the_same_zero_eV": -2.47}, {"binding": "Its Si is bonded to 1 O of the surface; 2 of its O are each bonded to 1 Si of the surface.", "closest_bonds": ["adsorbate Si (which had bonds to 1 C and 3 O) to surface O (which had bonds to 2 Si), 1.69 Å", "adsorbate O (which had bonds to 1 C and 1 Si) to surface Si (which had bonds to 4 O), 1.72 Å"], "energy_from_the_same_zero_eV": -2.15}], "structure": {"about": "In Å, from the slab's nearest atom, with z along the outward normal.", "cell_ang": [[12.048, 0.0, 0.0], [-0.184, 12.041, 0.0], [0.0, 0.0, 34.0]], "adsorbate": ["N -2.66 -4.23 0.34", "C -1.79 -5.23 1.02", "C -0.38 -5.34 0.46", "C 0.26 -4.04 -0.06", "Si 0.50 -2.64 1.10", "O -1.00 -2.21 1.60", "C -1.36 -1.20 2.55", "C -2.82 -0.89 2.40", "O 1.45 -3.12 2.33", "C 2.18 -2.25 3.20", "C 1.99 -2.69 4.64", "O 1.16 -1.32 0.37", "C 2.49 -1.38 -0.21", "C 3.14 -0.03 -0.13", "H -2.23 -3.30 0.48", "H -3.53 -4.16 0.87", "H -1.76 -4.93 2.07", "H -2.29 -6.20 0.95", "H 0.25 -5.77 1.24", "H -0.39 -6.06 -0.35", "H -0.31 -3.66 -0.93", "H 1.25 -4.29 -0.46", "H -1.13 -1.58 3.56", "H -0.76 -0.31 2.37", "H -3.43 -1.78 2.61", "H -3.03 -0.55 1.39", "H -3.12 -0.11 3.10", "H 1.84 -1.21 3.07", "H 3.23 -2.29 2.92", "H 2.33 -3.72 4.76", "H 0.94 -2.63 4.92", "H 2.57 -2.05 5.31", "H 3.08 -2.14 0.32", "H 2.38 -1.71 -1.25", "H 2.54 0.72 -0.66", "H 4.12 -0.05 -0.60", "H 3.26 0.29 0.91"], "nearest_atoms_of_the_slab": ["H 0.00 0.00 0.00", "Si -3.31 -4.25 -1.44", "O -4.06 -2.76 -0.97", "O -0.24 -7.30 -2.42", "O -0.86 0.46 0.05", "O -2.31 -3.28 -2.41", "O 2.33 -5.14 -2.58", "O -2.36 -5.64 -1.89", "O 1.25 2.50 -2.12", "Si 0.68 -8.23 -1.46", "O 1.94 -7.24 -0.98", "O -4.85 -5.08 -1.30", "Si -1.21 -6.10 -2.95", "O -0.18 -4.91 -3.37", "O 1.41 -2.82 -3.57", "O 1.07 -0.13 -3.15", "O 6.93 -0.46 -0.64", "O 5.46 -3.13 -0.97", "O -0.47 -8.98 -0.52", "O -3.03 1.48 -0.76", "Si 3.10 -6.35 -1.80", "O 6.47 2.03 -0.33", "Si 1.34 -4.46 -3.67", "Si 6.64 -1.96 -1.27", "Si 0.50 1.41 -3.08", "Si 0.67 -1.44 -4.07", "Si -4.57 1.03 -1.12", "O 4.34 -5.62 -0.94"]}}, "orbital_levels_from_the_vacuum_eV": {"about": "A thin slab's edges differ from a thick crystal's, and may be those of either face. An empty level within 1.2 eV of the vacuum is left out.", "r²SCAN+rVV10": {"clean_slab_over_the_whole_zone": {"highest_filled": -8.0, "lowest_empty": -2.19}, "free_adsorbate": {"highest_filled": -5.4}, "with_the_adsorbate_on_the_mesh": {"highest_filled": -6.35, "shares_of_those_on_the_adsorbate": [0.01]}}, "HSE06": {"clean_slab_over_the_whole_zone": {"highest_filled": -8.93, "lowest_empty": -2.01}, "free_adsorbate": {"highest_filled": -6.18}, "with_the_adsorbate_on_the_mesh": {"highest_filled": -7.25, "shares_of_those_on_the_adsorbate": [0.01]}}}, "runs_below": "They are those on the slab with its adsorbate, and any that ran out of memory. The references' had like inputs, and are left out with their warnings. The first steps were stopped after six on purpose, which the DFT code can call a failure.", "run_times": ["relaxations with a learned potential, and not DFT (132 atoms): 48 s on one shared H100.", "search for poses with the learned potential PET-MAD-S 1.6.0 and D3 (132 atoms): 1,791 s on 16 vCPUs (AMD EPYC).", "r²SCAN+rVV10 first steps from several poses in the DFT code, 3 runs (132 atoms): 292 to 485 s each on 8 vCPUs (AMD EPYC, Intel Xeon).", "r²SCAN+rVV10 relaxation, 4 runs (132 atoms): 322 to 1,478 s each on 8 vCPUs (AMD EPYC, Intel Xeon).", "run in the DFT code that needed more memory, 5 runs: 62 to 1,271 s each on 8 vCPUs (AMD EPYC, Intel Xeon).", "r²SCAN+rVV10 single point, 3 runs (132 atoms): 52 to 109 s each on 16 vCPUs (AMD EPYC).", "rev-vdW-DF2 and RPBE single points (132 atoms): 47 s on 8 vCPUs (AMD EPYC).", "HSE06 single point (132 atoms): 805 s on 8 vCPUs (Intel Xeon).", "ωB97M-V single point (132 atoms): 321 s on 16 vCPUs (AMD EPYC)."]}